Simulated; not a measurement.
{"formula": "Ba2Ca2Ga3", "space_group": "C2/m", "property": "orbital make-up of the electronic states", "method": {"name": "r²SCAN, with Löwdin's projections of the states", "program": "our DFT code", "known_error": "In our tests on 61 crystals, our DFT code and VASP agreed within 0.05 eV on a centre and 1 point on a share nine times in ten, but another choice of orbitals often changes a share by 10 to 60% of itself, and typically moves a centre by 0.1 eV, or by 0.3 for an early metal's d and 0.7 for a metal's p."}, "notes": ["Our DFT code projects the states on free atoms' orbitals, made orthogonal by Löwdin's method, and our own script averages over energy, so counts and shares are approximate."], "caution": "Some of these results are doubtful; see the notes after them.", "values": {"filled_shells": null, "shares_at_the_fermi_level_percent": null}, "structure": {"cell": {"a": 15.381, "b": 3.982, "c": 8.136, "beta": 107.52}, "sites": [["Ba", "4i", 0.314, 0, 0.7471], ["Ca", "4i", 0.4359, 0, 0.2446], ["Ga", "2a", 0, 0, 0], ["Ga", "4i", 0.0805, 0, 0.4707]], "relaxed_in": "r²SCAN", "starting_structure": "a calculated one from the Alexandria database"}, "ground_state": {"method": "r²SCAN", "program": "our DFT code", "energy_above_hull_meV_per_atom": 103, "magnetic_order": "ferromagnetic", "kind_of_order_is_decided_in_this_method": false}, "notes_on_the_results": {"notes": ["A run for this analysis departs from the ground state's: a moment differs by 0.33 μB. So one of the two isn't converged, or they are in different states. For that reason its figures, which follow, don't count as the crystal's values. Filled states per atom, of the shells that this analysis covers, with their centre, and in brackets their mean energies around the 10% and the 90% mark: Ba 5p, 6.0 electrons at −14.17 eV (−14.53 to −14.00); Ga 4s, 1.6 electrons at −5.65 eV (−7.28 to −2.98); Ga 4p, 2.9 electrons at −1.24 eV (−4.28 to −0.27). Energies are from the Fermi level, and states are counted down to −17 eV. A shell may have gaps between its marks, and a little weight in a distant band can pull either one far out.", "A run for this analysis departs from the ground state's: a moment differs by 0.33 μB. So one of the two isn't converged, or they are in different states. For that reason its figures, which follow, don't count as the crystal's values. States at the Fermi level, per eV and per atom of each element: Ba 5d 0.581, Ca 3d 0.493, Ga 4s 0.035 and Ga 4p 0.668. So the states there are 25% Ba 5d, 21% Ca 3d, 2% Ga 4s, 42% Ga 4p and 10% in other orbitals. The d shells of Ba and Ca are wide enough to take in part of their neighbours' states, so their shares can be too high. All the states, of both spins, per eV and atom: 0.676 at the Fermi level. Below it they average 0.709 over 0.3 eV and 0.770 over 1.5 eV, and above it 0.610 and 0.824. Within 1.5 eV of the Fermi level, and averaged over about 0.1 eV, that density is highest (1.23) at +1.05 eV. It is lowest (0.42) at +0.30 eV.", "The remaining notes are on the crystal's structure and ground state.", "The magnetic order is undecided, since no order with opposed spins was tried. DFT often gives a metal weak moments that the real one lacks, so this one's may not be real."]}, "run_times": {"this_property": ["Our DFT code, r²SCAN single point with density of states, 8 runs (7 atoms, 2,601-point k-mesh for the density of states, spin-polarised): from 91 s (405 k-points) to 8.3 min (1,372 k-points) on 16 vCPUs, summing to 37 min.", "Of these, the runs added for the analysis of the shells (methods run: r²SCAN) used 5.8 vCPU-hours.", "Of these, the runs added for the analysis of the Fermi level (methods run: r²SCAN) used 4.2 vCPU-hours.", "A calculation may also rest on runs that weren't added for it."]}}